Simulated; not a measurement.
{"formula": "C3H8N2S2", "space_group": "P2_1/c", "property": "effective masses", "method": {"name": "r²SCAN+rVV10 without spin–orbit coupling or phonons, as the bare bands' conductivity masses, averaged over each edge's carriers at 300 K", "program": "The DFT code and BoltzTraP2 26.3.1"}, "notes": ["A carrier's mass is the harmonic mean over directions.", "The distance to the next band is the least at one k-point, among the states within 0.1 eV of the edge.", "Values are capped at 50 mₑ. A heavier mass is only rough, and the interpolation's noise can make it far too light.", "Coordinates of k are in the reciprocal axes of the conventional cell.", "The remaining notes are on the crystal's structure and ground state.", "In a crystal of molecules, the gap in r²SCAN+rVV10 was typically 35 to 45% narrower than by G₀W₀ in our tests."], "caution": "Some of these results are doubtful; see the notes after them.", "values": {"electron_mass_mₑ": 1.6, "electron_masses_by_direction_mₑ": {"normal to the bc plane": 1.1, "along b": 1.2, "along c": 5.5}, "electron_density_of_states_mass_mₑ": 2.2, "effective_density_of_conduction_states_at_300_K_per_cm3": 8e+19, "conduction_bottom_at": "zone-boundary point k = (0.5, 0, 0)", "distance_to_the_next_conduction_band_eV": 0.02, "hole_mass_mₑ": 17, "hole_masses_by_direction_mₑ": {"along b": 9.7, "along a": 15, "along c": "over 50"}, "hole_density_of_states_mass_mₑ": 20, "effective_density_of_valence_states_at_300_K_per_cm3": 2.2e+21, "valence_top_at": "zone-boundary point k = (0, 0.5, 0)", "distance_to_the_next_valence_band_eV": 0.0}, "structure": {"cell": {"a": 6.983, "b": 10.121, "c": 8.439, "beta": 91.81}, "sites": [["C", "4e", 0.1187, 0.1198, 0.3676], ["C", "4e", 0.1531, 0.6341, 0.3314], ["C", "4e", 0.3259, 0.1057, 0.3228], ["H", "4e", 0.0113, 0.215, 0.7451], ["H", "4e", 0.0579, 0.0229, 0.391], ["H", "4e", 0.1134, 0.1786, 0.4761], ["H", "4e", 0.2742, 0.0218, 0.0949], ["H", "4e", 0.3067, 0.5887, 0.7445], ["H", "4e", 0.3854, 0.1974, 0.2776], ["H", "4e", 0.4119, 0.076, 0.427], ["H", "4e", 0.4931, 0.5077, 0.6734], ["N", "4e", 0, 0.6845, 0.2532], ["N", "4e", 0.3488, 0.0021, 0.2005], ["S", "4e", 0.1944, 0.0335, 0.8289], ["S", "4e", 0.3006, 0.7405, 0.4343]], "relaxed_in": "r²SCAN+rVV10", "starting_structure": "a measured one from the Crystallography Open Database"}, "ground_state": {"method": "r²SCAN+rVV10", "program": "dft", "energy_above_hull_meV_per_atom": 107, "magnetic_order": "none"}, "notes_on_the_results": {"notes": ["Holes, whose edge lies at the zone-boundary point k = (0, 0.5, 0): 9.66 mₑ along b, 15.1 along a and 200 along c, with a harmonic mean of 17.2. Their density-of-states mass, with all bands and valleys, is 19.7 mₑ. Two bands meet at the edge, to within 5 meV."], "on_the_method": {"known_error": "We have no test on crystals of molecules or on bands as narrow as its holes', whose masses depend strongly on the functional, and whose real carriers often hop as small polarons."}}, "run_times": {"this_property": ["r²SCAN+rVV10 single point with band energies, 7 runs (60 atoms, 16 k-points): from 6 s (bands at 2 k-points) to 49 s (bands at 320 k-points) on 16 vCPUs (AMD EPYC), summing to 3.3 min.", "BoltzTraP2, band interpolation and Boltzmann transport (60 atoms, 10 bands, 487 irreducible k-points): 16 s on 4 vCPUs (AMD EPYC).", "Together these used 53 vCPU-minutes."]}}